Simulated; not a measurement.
{"formula": "KNaSmTaO5", "space_group": "P4/nmm", "property": "infrared spectrum", "method": {"name": "r²SCAN, from the harmonic vibrations at Γ and the Born charges", "program": "our DFT code", "known_error": "In our tests of r²SCAN on 200 measured infrared and Raman lines of 41 crystals, half of the frequencies were within 1.6% and nine in ten within 7%, soft ones worst, but no intensity was compared with a measurement; none of those tests used our PAW files with 4f in the core."}, "notes": ["By symmetry, the optical modes are 5A1g + 3B1g + 2B2g + 8Eg, seen in Raman spectra alone; 6A2u + 7Eu, seen in infrared spectra alone; and A1u + A2g + 2B1u + B2u, seen in neither.", "Only a few kinds of bond are examined in naming a mode's motion, so it may also stretch others.", "The lines are at their harmonic, transverse frequencies. Stability away from Γ wasn't calculated. Intensities are areas, averaged over directions and for a mole of the formula as it's written. A relative one has the largest as 100, and is null where symmetry forbids the line. Brackets give the direction of the field that is absorbed. Only the main shares of the kinetic energy are given.", "The values leave out spin–orbit coupling.", "The remaining notes are on the crystal's structure and ground state.", "Sm is calculated as trivalent, with its 4f electrons held in the core, so their moment and levels are left out. Its PAW file is pslibrary's, regenerated with an added f projector that was set by agreement with VASP.", "Sm's empty 4f level may really lie below the conduction band, and narrow the gap.", "The gap in r²SCAN is usually too narrow, unless a real 4f level lies inside it.", "The ground state's values with spin–orbit coupling are our DFT code's without it, plus the changes that VASP finds in r²SCAN, since our DFT code can't add it with our PAW files that hold 4f electrons in the core."], "values": {"infrared_active_lines": 13, "strongest_line_cm-1": 338, "its_intensity_km_per_mol": 1978, "total_intensity_km_per_mol": 5388, "highest_polar_longitudinal_frequency_cm-1": 846, "lines": [{"frequency_cm-1": 69, "symmetry": "B1g", "relative_intensity": null, "raman_active": true, "kinetic_energy": "K 89%"}, {"frequency_cm-1": 79, "symmetry": "A2u (∥ c)", "relative_intensity": 6, "raman_active": false, "kinetic_energy": "K 88%"}, {"frequency_cm-1": 82, "symmetry": "Eg", "relative_intensity": null, "raman_active": true, "kinetic_energy": "Ta 62%, Sm 17%", "motion": "shifts TaO₅ groups"}, {"frequency_cm-1": 105, "symmetry": "Eu (⊥ c)", "relative_intensity": 0, "raman_active": false, "kinetic_energy": "K 72%, Sm 23%"}, {"frequency_cm-1": 114, "symmetry": "B1g", "relative_intensity": null, "raman_active": true, "kinetic_energy": "Sm 89%"}, {"frequency_cm-1": 127, "symmetry": "Eg", "relative_intensity": null, "raman_active": true, "kinetic_energy": "K 82%"}, {"frequency_cm-1": 129, "symmetry": "A2g", "relative_intensity": null, "raman_active": false, "kinetic_energy": "O 100%", "motion": "turns TaO₅ groups"}, {"frequency_cm-1": 143, "symmetry": "Eg", "relative_intensity": null, "raman_active": true, "kinetic_energy": "Sm 72%"}, {"frequency_cm-1": 144, "symmetry": "Eu (⊥ c)", "relative_intensity": 21, "raman_active": false, "kinetic_energy": "Sm 39%, Ta 28%, K 18%"}, {"frequency_cm-1": 148, "symmetry": "A1g", "relative_intensity": null, "raman_active": true, "kinetic_energy": "Ta 84%", "motion": "shifts TaO₅ groups"}, {"frequency_cm-1": 161, "symmetry": "B1u", "relative_intensity": null, "raman_active": false, "kinetic_energy": "O 100%", "motion": "bends TaO₅ groups"}, {"frequency_cm-1": 175, "symmetry": "Eu (⊥ c)", "relative_intensity": 4, "raman_active": false, "kinetic_energy": "O 84%", "motion": "turns TaO₅ groups"}, {"frequency_cm-1": 184, "symmetry": "A2u (∥ c)", "relative_intensity": 2, "raman_active": false, "kinetic_energy": "Sm 61%, Ta 33%"}, {"frequency_cm-1": 200, "symmetry": "Eg", "relative_intensity": null, "raman_active": true, "kinetic_energy": "O 75%", "motion": "turns TaO₅ groups"}, {"frequency_cm-1": 236, "symmetry": "A1g", "relative_intensity": null, "raman_active": true, "kinetic_energy": "Na 92%"}, {"frequency_cm-1": 236, "symmetry": "A1u", "relative_intensity": null, "raman_active": false, "kinetic_energy": "O 100%", "motion": "turns TaO₅ groups"}, {"frequency_cm-1": 242, "symmetry": "A2u (∥ c)", "relative_intensity": 3, "raman_active": false, "kinetic_energy": "Na 94%"}, {"frequency_cm-1": 252, "symmetry": "Eu (⊥ c)", "relative_intensity": 6, "raman_active": false, "kinetic_energy": "Na 81%"}, {"frequency_cm-1": 273, "symmetry": "Eg", "relative_intensity": null, "raman_active": true, "kinetic_energy": "Na 64%, O 26%"}, {"frequency_cm-1": 281, "symmetry": "B2g", "relative_intensity": null, "raman_active": true, "kinetic_energy": "O 100%", "motion": "bends TaO₅ groups"}, {"frequency_cm-1": 290, "symmetry": "Eu (⊥ c)", "relative_intensity": 7, "raman_active": false, "kinetic_energy": "O 95%", "motion": "bends TaO₅ groups"}, {"frequency_cm-1": 338, "symmetry": "Eu (⊥ c)", "relative_intensity": 100, "raman_active": false, "kinetic_energy": "O 81%, Ta 19%", "motion": "bends TaO₅ groups"}, {"frequency_cm-1": 359, "symmetry": "Eg", "relative_intensity": null, "raman_active": true, "kinetic_energy": "O 94%", "motion": "bends TaO₅ groups"}, {"frequency_cm-1": 380, "symmetry": "Eg", "relative_intensity": null, "raman_active": true, "kinetic_energy": "O 86%", "motion": "bends TaO₅ groups"}, {"frequency_cm-1": 386, "symmetry": "A2u (∥ c)", "relative_intensity": 24, "raman_active": false, "kinetic_energy": "O 81%", "motion": "bends TaO₅ groups"}, {"frequency_cm-1": 442, "symmetry": "A1g", "relative_intensity": null, "raman_active": true, "kinetic_energy": "O 95%", "motion": "bends TaO₅ groups"}, {"frequency_cm-1": 486, "symmetry": "B1g", "relative_intensity": null, "raman_active": true, "kinetic_energy": "O 100%", "motion": "bends TaO₅ groups"}, {"frequency_cm-1": 537, "symmetry": "B1u", "relative_intensity": null, "raman_active": false, "kinetic_energy": "O 100%", "motion": "stretches Ta–O antisymmetrically"}, {"frequency_cm-1": 556, "symmetry": "B2u", "relative_intensity": null, "raman_active": false, "kinetic_energy": "O 100%", "motion": "bends TaO₅ groups"}, {"frequency_cm-1": 571, "symmetry": "B2g", "relative_intensity": null, "raman_active": true, "kinetic_energy": "O 100%", "motion": "stretches Ta–O antisymmetrically"}, {"frequency_cm-1": 597, "symmetry": "Eu (⊥ c)", "relative_intensity": 63, "raman_active": false, "kinetic_energy": "O 94%", "motion": "stretches Ta–O antisymmetrically"}, {"frequency_cm-1": 605, "symmetry": "Eg", "relative_intensity": null, "raman_active": true, "kinetic_energy": "O 93%", "motion": "stretches Ta–O antisymmetrically"}, {"frequency_cm-1": 728, "symmetry": "A2u (∥ c)", "relative_intensity": 28, "raman_active": false, "kinetic_energy": "O 93%", "motion": "stretches Ta–O"}, {"frequency_cm-1": 745, "symmetry": "A1g", "relative_intensity": null, "raman_active": true, "kinetic_energy": "O 92%", "motion": "stretches Ta–O"}, {"frequency_cm-1": 817, "symmetry": "A1g", "relative_intensity": null, "raman_active": true, "kinetic_energy": "O 97%", "motion": "stretches Ta–O"}, {"frequency_cm-1": 821, "symmetry": "A2u (∥ c)", "relative_intensity": 9, "raman_active": false, "kinetic_energy": "O 97%", "motion": "stretches Ta–O"}]}, "structure": {"origin_choice": 2, "cell": {"a": 5.691, "c": 8.226}, "sites": [["K", "2a", 0.75, 0.25, 0], ["Na", "2c", 0.25, 0.25, 0.2411], ["Sm", "2b", 0.75, 0.25, 0.5], ["Ta", "2c", 0.25, 0.25, 0.7407], ["O", "2c", 0.25, 0.25, 0.9649], ["O", "8j", 0.0187, 0.0187, 0.6693]], "relaxed_in": "r²SCAN", "starting_structure": "a calculated one from the Materials Project"}, "ground_state": {"method": "r²SCAN", "program": "our DFT code", "energy_above_hull_meV_per_atom": 0, "magnetic_order_without_4f_moments": "none"}, "notes_on_the_results": {"notes": ["The Born charges, as means over directions and each element's atoms, are 1.21 for K, 1.18 for Na, 3.79 for Sm, 4.19 for Ta and −2.08 for O. A line's dipole needn't follow from the mean Born charges, since their principal values run from −3.12 to −1.11 for O."]}, "run_times": {"this_property": ["Our DFT code, r²SCAN DFPT Γ-point phonons, permittivity and Born charges with their ground state (18 atoms, 36 k-points): 3.5 min on 16 vCPUs (AMD EPYC)."]}}